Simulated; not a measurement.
{"formula": "Ba6BiP3", "space_group": "P2_1/m", "property": "band gap", "method": {"name": "HSE06, without phonons or spin–orbit coupling, but for the values that name the coupling", "program": "dft", "known_error": "In our tests on 56 compounds of Tl, Pb or Bi, HSE06 without spin–orbit coupling missed the measured gap by 0.5 eV on average, and was usually too wide."}, "notes": ["The change that spin–orbit coupling makes to the gap is from HSE06 made self-consistent with it.", "In our tests on 16 gaps under 4 eV, HSE06 with the coupling was 0.2 eV narrower than measured on average, and it can be 1 eV narrower in an ionic crystal."], "structure": {"cell": {"a": 12.933, "b": 4.862, "c": 13.396, "beta": 107.54}, "sites": [["Ba", "2e", 0.0304, 0.25, 0.3985], ["Ba", "2e", 0.1053, 0.25, 0.9461], ["Ba", "2e", 0.377, 0.25, 0.5454], ["Ba", "2e", 0.5799, 0.25, 0.9125], ["Ba", "2e", 0.7031, 0.25, 0.2414], ["Ba", "2e", 0.7829, 0.25, 0.7282], ["Bi", "2e", 0.4377, 0.25, 0.2985], ["P", "2e", 0.0415, 0.25, 0.1688], ["P", "2e", 0.3374, 0.25, 0.911], ["P", "2e", 0.8169, 0.25, 0.4945]], "relaxed_in": "r²SCAN+rVV10", "starting_structure": "a calculated one from the Alexandria database"}, "values": {"band_gap_eV": 0.97, "gap_type": "direct", "valence_top_at": "Γ", "conduction_bottom_at": "Γ", "least_direct_gap_eV": 0.97, "band_gap_with_spin_orbit_eV": 0.78, "least_direct_gap_with_spin_orbit_eV": 0.78}, "ground_state": {"method": "r²SCAN+rVV10", "program": "dft", "energy_above_hull_meV_per_atom": 18, "band_gap_eV": 0.69, "band_gap_with_spin_orbit_eV": 0.53, "magnetic_order": "none"}, "notes_on_the_results": {"notes": ["The coupling changes the ground state's gap, and its direct gaps on average, by so little that the bands are taken not to be inverted by it."]}, "run_times": {"this_property": ["HSE06 single point with band energies, 3 runs (20 atoms): from 36 s (15 k-points, bands at 8 k-points) to 38 s (8 k-points, bands at 5 k-points) on 32 vCPUs (AMD EPYC), summing to 1.9 min.", "HSE06+SOC single point (20 atoms, 12 k-points): 2.0 min on 32 vCPUs (AMD EPYC).", "Together these used 2.0 vCPU-hours."]}}